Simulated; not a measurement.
{"formula": "CaC2", "space_group": "Immm", "property": "band gap under pressure", "method": {"name": "r²SCAN, from cells of slightly less and more volume with the shape and atoms relaxed, at 0 K", "program": "dft", "known_error": "In our tests of r²SCAN on nine mostly stiff crystals without moments, the gap's dE/d ln V was on average 1.0 eV from the measured one and its dE/dP 7 meV per GPa, though a soft crystal's error per GPa can be many times that."}, "notes": ["The remaining notes are on the crystal's structure and ground state.", "The gap in r²SCAN is typically 20 to 30% too narrow, by our tests."], "structure": {"cell": {"a": 3.779, "b": 4.87, "c": 5.33}, "sites": [["Ca", "2a", 0, 0, 0], ["C", "4h", 0, 0.1282, 0.5]], "relaxed_in": "r²SCAN", "starting_structure": "a calculated one from the Materials Project"}, "values": {"gap_slope_with_pressure_meV_per_GPa": -49.3, "gap_slope_with_log_volume_eV": 3.01, "least_direct_gap_slope_with_log_volume_eV": 3.19, "hydrostatic_bulk_modulus_GPa": 61.1}, "measured": ["Measured on CaC2 (CaC2-I, tetragonal, I4/mmm): bulk modulus 62 GPa (powder, in situ high-pressure XRD)."], "ground_state": {"method": "r²SCAN", "program": "dft", "energy_above_hull_meV_per_atom": 97, "band_gap_eV": 2.75, "magnetic_order": "none"}, "notes_on_the_results": {"notes": ["With 2% less and more volume (steps of 0.02 in ln V), and the shape and atoms relaxed, the pressure changes by +1.27 and −1.17 GPa, which is a bulk modulus of 61.1 GPa. Each 1% of volume changes a by 0.39%, b by 0.21% and c by 0.39%.", "The r²SCAN gap changes by −62 meV when squeezed and by +59 meV when stretched, so dE/d ln V is 3.01 eV and dE/dP is −49.3 meV per GPa.", "The least direct gap changes by −65 meV when squeezed and by +63 meV when stretched, so its dE/d ln V is 3.19 eV and its dE/dP is −52.2 meV per GPa.", "The remaining notes are on the crystal's structure and ground state.", "Another structure of this formula, one from the Materials Project in space group C2/c, lies 7 meV per atom below the crystal."]}, "run_times": {"this_property": ["r²SCAN relaxation in a fixed cell, 6 runs (3 atoms, 768 k-points): from 6 s (1 step) to 14 s (4 steps) on 4 vCPUs (Intel Xeon), summing to 61 s.", "r²SCAN single point with band energies, 3 runs (3 atoms, 192 k-points, bands at 73 k-points): 4 to 5 s each on 4 vCPUs (Intel Xeon), summing to 14 s.", "Together these used 5.0 vCPU-minutes."]}}